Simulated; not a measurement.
{"formula": "Na2Al2Si3O10·2H2O", "space_group": "Fdd2", "property": "orbital make-up of the electronic states", "method": {"name": "r²SCAN, with Löwdin's projections of the states", "program": "our DFT code", "known_error": "In our tests on 61 crystals, our DFT code and VASP agreed within 0.05 eV on a centre and 1 point on a share nine times in ten, but another choice of orbitals often changes a share by 10 to 60% of itself, and typically moves a centre by 0.1 eV, or by 0.3 for an early metal's d and 0.7 for a metal's p."}, "notes": ["Our DFT code projects the states on free atoms' orbitals, made orthogonal by Löwdin's method, and our own script averages over energy, so counts and shares are approximate.", "A shell's centre is the mean energy of the middle 80% of its filled states, over all its element's atoms, and its marks are the means around their 10% and 90% points. Its count includes its share of the bonds, so a formally empty shell has one too.", "What a shell has below the lowest energy that is counted, as in the 2s bands of N, O and F, is left out, so its count can be short.", "Energies are from the valence-band top, and states are counted down to −12 eV. A shell may have gaps between its marks, so its centre is a mean and needn't be a level. Weight in a distant band can pull a mark far out, and the centre too.", "The shares of the highest filled and the lowest empty state are means over any states that are degenerate with them. Those within 0.3 eV can differ, since a flatter band nearby can outweigh that state.", "The remaining notes are on the crystal's structure and ground state.", "The gap in r²SCAN is typically 20 to 30% too narrow, by our tests."], "caution": "Some of these results are doubtful; see the notes after them.", "values": {"filled_shells": {"Al 3p": {"electrons_per_atom": 0.7, "centre_eV": -3.45, "lower_mark_eV": -5.3, "upper_mark_eV": -1.4}, "H 1s": {"electrons_per_atom": 0.4, "centre_eV": -6.67, "lower_mark_eV": -7.2, "upper_mark_eV": -3.7}, "Si 3p": {"electrons_per_atom": 0.9, "centre_eV": -4.15, "lower_mark_eV": -6.2, "upper_mark_eV": -1.9}, "O 2p": {"electrons_per_atom": 5.2, "centre_eV": -2.59, "lower_mark_eV": -6.1, "upper_mark_eV": -0.6}}, "shares_within_0.3_eV_of_the_valence_band_top_percent": {"O 2p": 99, "the rest": 1}, "shares_within_0.3_eV_of_the_conduction_band_bottom_percent": {"H 1s": 11, "O 2p": 2, "Al 3p": 2, "Si 3p": 1, "the rest": 84}, "shares_of_the_highest_filled_state_percent": {"O 2p": 99, "the rest": 1}, "shares_of_the_lowest_empty_state_percent": {"H 1s": 10, "Al 3p": 1, "O 2p": 1, "Si 3p": 1, "the rest": 87}}, "structure": {"cell": {"a": 18.266, "b": 18.591, "c": 6.585}, "sites": [["Na", "16b", 0.0297, 0.2193, 0], ["Al", "16b", 0.0366, 0.4054, 0.2523], ["H", "16b", 0.051, 0.3562, 0.8309], ["H", "16b", 0.1026, 0.3118, 0.6875], ["Si", "8a", 0, 0, 0.3672], ["Si", "16b", 0.0975, 0.0382, 0.9944], ["O", "16b", 0.0225, 0.4308, 0.0002], ["O", "16b", 0.0449, 0.0978, 0.8914], ["O", "16b", 0.0559, 0.3108, 0.7567], ["O", "16b", 0.0702, 0.0226, 0.2277], ["O", "16b", 0.0687, 0.3167, 0.2577], ["O", "16b", 0.0984, 0.4641, 0.3672]], "relaxed_in": "r²SCAN", "starting_structure": "a measured one from the Crystallography Open Database"}, "ground_state": {"method": "r²SCAN", "program": "our DFT code", "energy_above_hull_meV_per_atom": 0, "magnetic_order": "none"}, "notes_on_the_results": {"notes": ["The rest of the states lies in shells that aren't named, such as most elements' outer s, or in no orbital, as between the atoms. At the conduction-band bottom it is so large that the named shells are a poor description. Most metals' empty p shells aren't projected on, so their neighbours' counts and shares take in part of that weight.", "The remaining notes are on the crystal's structure and ground state.", "Learned potentials relaxed some other structures of this formula and put them higher, and DFT didn't calculate them, so one may still be lower."]}, "run_times": {"this_property": ["Our DFT code, r²SCAN single point with density of states (46 atoms, 5×5×5 k-mesh, 10×10×10 k-mesh for the density of states): 4.2 min on 16 vCPUs (AMD EPYC)."]}}